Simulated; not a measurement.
{"formula": "CuAu2F8", "space_group": "P2_1/c", "property": "orbital make-up of the electronic states", "method": {"name": "r²SCAN+U (U = 3 eV on Cu), with Löwdin's projections of the states", "program": "our DFT code", "known_error": "In our tests on eleven compounds of Cr to Ni, VASP's U, which acts on other orbitals than our DFT code's, gave the d states 1 to 9 points more of the valence edge, in one made the lowest empty state another band's, and moved the d states' centre up by up to 0.4 eV and the anion's p down by up to 0.6 in the five where those were compared, while another choice of orbitals often changes a share by 10 to 60% of itself."}, "notes": ["Our DFT code projects the states on free atoms' orbitals, made orthogonal by Löwdin's method, and our own script averages over energy, so counts and shares are approximate.", "A shell's centre is the mean energy of the middle 80% of its filled states, over all its element's atoms, and its marks are the means around their 10% and 90% points. Its count includes its share of the bonds, so a formally empty shell has one too.", "What a shell has below the lowest energy that is counted, as in the 2s bands of N, O and F, is left out, so its count can be short.", "Energies are from the valence-band top, and states are counted down to −12 eV. A shell may have gaps between its marks, so its centre is a mean and needn't be a level. Weight in a distant band can pull a mark far out, and the centre too.", "The U lowers the filled states of the shell that it acts on and raises the empty ones, so these figures depend on its size.", "The shares of the highest filled and the lowest empty state are means over any states that are degenerate with them. Those within 0.3 eV can differ, since a flatter band nearby can outweigh that state.", "The rest of the states lies in shells that aren't named, such as most elements' outer s, or in no orbital, as between the atoms. Most metals' empty p shells aren't projected on, so their neighbours' counts and shares take in part of that weight.", "These states are calculated without spin–orbit coupling, which would split Au 5d.", "The remaining notes are on the crystal's structure and ground state.", "In our tests on five chlorides and bromides, the gap in r²SCAN with a U was up to 1.5 eV too narrow. We have tested no fluoride, whose gap may be several eV too narrow.", "With spin–orbit coupling a gap in r²SCAN+U is usually too narrow, so it needn't be nearer the real one than the gap without.", "r²SCAN+U can choose the wrong magnetic order, or give one to a crystal that really has none.", "Where Cu is beyond divalent, the gap and the moments can be false: r²SCAN with a U gave both to LaCuO₃, whose films are paramagnetic metals (Wang et al., arXiv:2504.07369, 2025)."], "caution": "The crystal's structure or ground state is in some doubt; see the notes after the results.", "values": {"filled_shells": {"Cu 3d": {"electrons_per_atom": 9.1, "centre_eV": -3.11, "lower_mark_eV": -5.5, "upper_mark_eV": -1.2}, "Au 5d": {"electrons_per_atom": 8.6, "centre_eV": -2.68, "lower_mark_eV": -6.0, "upper_mark_eV": -0.3}, "F 2p": {"electrons_per_atom": 5.6, "centre_eV": -3.11, "lower_mark_eV": -5.9, "upper_mark_eV": -0.7}}, "shares_within_0.3_eV_of_the_valence_band_top_percent": {"F 2p": 49, "Au 5d": 40, "Cu 3d": 7, "the rest": 3}, "shares_within_0.3_eV_of_the_conduction_band_bottom_percent": {"Cu 3d": 49, "F 2p": 25, "Au 5d": 22, "the rest": 4}, "shares_of_the_highest_filled_state_percent": {"F 2p": 51, "Au 5d": 43, "Cu 3d": 2, "the rest": 3}, "shares_of_the_lowest_empty_state_percent": {"Cu 3d": 48, "F 2p": 25, "Au 5d": 23, "the rest": 4}, "other_spins_edge_below_the_valence_band_top_eV": 0.03, "other_spins_edge_above_the_conduction_band_bottom_eV": 0.38, "top_and_bottom_have_opposite_spins": true}, "structure": {"cell": {"a": 5.321, "b": 10.872, "c": 7.61, "beta": 136.65}, "sites": [["Cu", "2a", 0, 0, 0], ["Au", "4e", 0.2345, 0.1829, 0.7603], ["F", "4e", 0.0851, 0.027, 0.7927], ["F", "4e", 0.0805, 0.7263, 0.2488], ["F", "4e", 0.3748, 0.162, 0.2282], ["F", "4e", 0.4485, 0.5918, 0.7437]], "relaxed_in": "r²SCAN+U (U = 3 eV on Cu)", "starting_structure": "a guess, made by putting other elements into another crystal's structure, and relaxing or resizing it with learned potentials"}, "ground_state": {"method": "r²SCAN+U", "program": "our DFT code", "energy_above_hull_meV_per_atom": 0, "magnetic_order": "ferromagnetic", "kind_of_order_is_decided_in_this_method": false}, "notes_on_the_results": {"notes": ["The remaining notes are on the crystal's structure and ground state.", "The magnetic order is undecided, since the lowest states are too close to rank with confidence.", "The electrons with a U may settle in several states, and this is the lowest that a search found in this cell."]}, "run_times": {"this_property": ["Our DFT code, r²SCAN+U single point with density of states (22 atoms, 75 k-points, 605-point k-mesh for the density of states, spin-polarised): 95 s on 16 vCPUs (AMD EPYC)."]}}